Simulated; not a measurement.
{"formula": "Sr2Pd12P7", "space_group": "P-3", "property": "core-level shift in X-ray photoemission", "of": {"line": "P 2p", "reference": "CoP, in space group 62"}, "method": {"name": "r²SCAN without spin–orbit coupling, with a core electron lifted to the Fermi level on one atom in a supercell of 42 atoms, and the valence electrons relaxed (ΔSCF). Our own script subtracts the reference crystal's result", "program": "VASP 6.6.1", "known_error": "In our tests on 43 lines of metals it missed the measured shifts by 0.3 eV on average, and Pd's and Pt's in intermetallics were about 0.6 too high."}, "notes": ["The sites of P are numbered as the structure lists them, and a value without a site is the mean over its atoms.", "A positive shift is a higher binding energy than the reference's. The initial-state part is from the level's depth in the ground state, and the screening part is positive where the hole is screened less well than in the reference. Satellites, vibrations and surfaces are left out.", "The level's depth is from the crystal's own cell, and the screening part from two runs of the supercell with the same settings, with the hole and without. There the hole's atom is a species of its own, and the others may have softer PAW files.", "The reference was calculated at its measured structure."], "structure": {"cell": {"a": 9.765, "c": 4.082}, "sites": [["Sr", "2d", "1/3", "2/3", 0.2491], ["Pd", "6g", 0.0576, 0.4352, 0.7487], ["Pd", "6g", 0.1021, 0.2462, 0.2629], ["P", "1a", 0, 0, 0], ["P", "6g", 0.1119, 0.7036, 0.7473]], "relaxed_in": "r²SCAN", "starting_structure": "a calculated one from the Alexandria database"}, "values": {"binding_energy_from_the_fermi_level_eV": 129.02, "binding_energy_shift_eV": -0.48, "initial_state_part_eV": -0.22, "screening_part_eV": -0.27, "binding_energy_from_the_fermi_level_by_site_eV": {"P1": 129.18, "P2": 128.99}, "binding_energy_shift_by_site_eV": {"P1": -0.32, "P2": -0.51}, "initial_state_part_by_site_eV": {"P1": 0.0, "P2": -0.25}, "screening_part_by_site_eV": {"P1": -0.32, "P2": -0.26}, "counted_from": "the Fermi level", "reference_counted_from": "the Fermi level"}, "ground_state": {"method": "r²SCAN", "program": "our DFT code", "energy_above_hull_meV_per_atom": 24, "magnetic_order": "none"}, "run_times": {"this_property": ["VASP, r²SCAN ground state with its core levels, 2 runs: 2.0 min (8 atoms, 924 k-points) and 16 min (21 atoms, 300 k-points) on 16 vCPUs.", "VASP, r²SCAN ΔSCF core-level binding energy from a ground state and a core-hole run, 3 runs: from 13 min (42 atoms, 4×4×4 k-mesh) to 20 min (64 atoms, 3×3×3 k-mesh) on 16 vCPUs, summing to 50 min.", "Together these used 18 vCPU-hours.", "Its runs, timed or not, include those on its reference."]}}